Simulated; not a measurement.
{"formula": "BaRuRhGe2", "space_group": "I-4m2", "property": "orbital make-up of the electronic states", "method": {"name": "r²SCAN, with Löwdin's projections of the states", "program": "our DFT code", "known_error": "In our tests on 61 crystals, our DFT code and VASP agreed within 0.05 eV on a centre and 1 point on a share nine times in ten, but another choice of orbitals often changes a share by 10 to 60% of itself, and typically moves a centre by 0.1 eV, or by 0.3 for an early metal's d and 0.7 for a metal's p."}, "notes": ["Our DFT code projects the states on free atoms' orbitals, made orthogonal by Löwdin's method, and our own script averages over energy, so counts and shares are approximate.", "A shell's centre is the mean energy of the middle 80% of its filled states, over all its element's atoms, and its marks are the means around their 10% and 90% points. Its count includes its share of the bonds, so a formally empty shell has one too.", "Energies are from the Fermi level, and states are counted down to −12 eV, or −17 for Ba 5p, Ge 4s and Ge 4p. A shell may have gaps between its marks, so its centre is a mean and needn't be a level. Weight in a distant band can pull a mark far out, and the centre too.", "Densities of states are of both spins, and are converged to about 5%, except beside narrow peaks and in dips. Those at the Fermi level are averaged over about 0.1 eV, so beside a steep edge they take in its tail.", "The rest of the states lies in shells that aren't named, such as most elements' outer s, or in no orbital, as between the atoms. Most metals' empty p shells aren't projected on, so their neighbours' counts and shares take in part of that weight.", "The empty d shell of Ba is projected on for the shares, and not for the counts.", "The d shell of Ba is wide enough to take in part of the neighbours' states, so its weight at the Fermi level can be too high.", "These states are calculated without spin–orbit coupling, which would split Ba 5p."], "structure": {"cell": {"a": 4.291, "c": 11.485}, "sites": [["Ba", "2a", 0, 0, 0], ["Ru", "2c", 0, 0.5, 0.25], ["Rh", "2d", 0, 0.5, 0.75], ["Ge", "4e", 0, 0, 0.349]], "relaxed_in": "r²SCAN", "starting_structure": "a calculated one from the Alexandria database"}, "values": {"filled_shells": {"Ba 5p": {"electrons_per_atom": 6.0, "centre_eV": -13.38, "lower_mark_eV": -13.7, "upper_mark_eV": -12.5}, "Ru 4d": {"electrons_per_atom": 7.6, "centre_eV": -2.12, "lower_mark_eV": -4.5, "upper_mark_eV": -0.7}, "Rh 4d": {"electrons_per_atom": 8.4, "centre_eV": -2.66, "lower_mark_eV": -4.5, "upper_mark_eV": -1.1}, "Ge 4s": {"electrons_per_atom": 1.5, "centre_eV": -8.79, "lower_mark_eV": -9.6, "upper_mark_eV": -4.8}, "Ge 4p": {"electrons_per_atom": 2.9, "centre_eV": -3.0, "lower_mark_eV": -5.0, "upper_mark_eV": -0.9}}, "states_at_the_fermi_level_per_eV_per_atom": 0.37, "mean_states_per_eV_per_atom_in_ranges_from_the_fermi_level": {"−1.5 to 0 eV": 0.75, "−0.3 to 0 eV": 0.55, "0 to 0.3 eV": 0.27, "0 to 1.5 eV": 0.48}, "shares_at_the_fermi_level_percent": {"Ru 4d": 34, "Ge 4p": 25, "Ba 5d": 16, "Rh 4d": 14, "Ge 4s": 5, "the rest": 6}, "states_at_the_fermi_level_per_eV_per_atom_of_its_element": {"Ba 5d": 0.29, "Ru 4d": 0.64, "Rh 4d": 0.27, "Ge 4s": 0.042, "Ge 4p": 0.23}}, "ground_state": {"method": "r²SCAN", "program": "our DFT code", "energy_above_hull_meV_per_atom": 0, "magnetic_order": "none"}, "notes_on_the_results": {"notes": ["Within 1.5 eV of the Fermi level the density of states, per eV and atom and averaged over about 0.1 eV, is highest (1.36) at −1.00 eV. Within 1.5 eV of the Fermi level it is lowest (0.22) at +0.35 eV."]}, "run_times": {"this_property": ["Our DFT code, r²SCAN single point with density of states, 2 runs (5 atoms, 9×9×9 k-mesh, 16×16×16 k-mesh for the density of states): 61 to 68 s each on 4 vCPUs (AMD EPYC).", "Of these, the runs added for the analysis of the shells (methods run: r²SCAN) used 4.1 vCPU-minutes.", "Of these, the runs added for the analysis of the Fermi level (methods run: r²SCAN) used 4.5 vCPU-minutes.", "A calculation may also rest on runs that weren't added for it."]}}